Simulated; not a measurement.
{"formula": "LuBi3O6", "space_group": "R-3", "property": "band gap", "method": {"name": "HSE06, without phonons or spin–orbit coupling, but for the values that name the coupling", "program": "dft", "known_error": "In our tests on 56 compounds of Tl, Pb or Bi, HSE06 without spin–orbit coupling missed the measured gap by 0.5 eV on average, and was usually too wide."}, "notes": ["The change that spin–orbit coupling makes to the gap is from HSE06 made self-consistent with it.", "In our tests on 16 gaps under 4 eV, HSE06 with the coupling was 0.2 eV narrower than measured on average, and it can be 1 eV narrower in an ionic crystal.", "Coordinates of k are in the reciprocal axes of the conventional cell."], "values": {"band_gap_eV": 3.45, "gap_type": "indirect", "valence_top_at": "zone-boundary point k = (0.5, 0.5, 0)", "conduction_bottom_at": "zone-boundary point k = (0, 1, 0.5)", "least_direct_gap_eV": 3.58, "least_direct_gap_at": "zone-boundary point k = (0, 1, 0.5)", "band_gap_with_spin_orbit_eV": 3.17, "least_direct_gap_with_spin_orbit_eV": 3.28}, "structure": {"cell": {"a": 10.336, "c": 10.951}, "sites": [["Lu", "3a", 0, 0, 0], ["Lu", "3b", 0, 0, 0.5], ["Bi", "18f", 0.0494, 0.257, 0.2058], ["O", "18f", 0.021, 0.1737, 0.869], ["O", "18f", 0.0526, 0.202, 0.3921]], "relaxed_in": "r²SCAN", "starting_structure": "a calculated one from the Materials Project"}, "ground_state": {"method": "r²SCAN", "program": "dft", "energy_above_hull_meV_per_atom": 67, "band_gap_eV": 2.75, "band_gap_with_spin_orbit_eV": 2.5, "magnetic_order": "none"}, "run_times": {"this_property": ["HSE06 single point with band energies, 2 runs (20 atoms, bands at 2 k-points): 34 s (54 k-points) and 68 s (3×3×3 k-mesh) on 16 vCPUs.", "HSE06+SOC single point with band energies (20 atoms, 3×3×3 k-mesh, bands at 2 k-points): 4.5 min on 16 vCPUs (AMD EPYC).", "Together these used 98 vCPU-minutes."]}}